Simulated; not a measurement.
{"reaction": "[Sc(H₂O)₇]³⁺ + NH₃ ⇌ [Sc(NH₃)(H₂O)₇]³⁺", "what": "Binding of NH₃, to give Sc(III) with 1 × ammonia, at a net charge of +3", "ligand": {"name": "ammonia", "as_a_neutral_molecule": "NH₃", "SMILES_without_its_movable_protons,_and_with_its_donors_numbered": "[NH3:1]"}, "about": "An equilibrium in water at 25 °C and infinite dilution, of the sort that decides what wet etches, cleans and polishes dissolve and keep in solution. A complex here has one central atom, and is given in its lowest form found, with whatever number of bound waters that has. Ions and ligands are crossed to fill series, so many of these species would really precipitate, polymerise or react further, or form too slowly to be seen, and none of that is considered.", "series": ["Binding of NH₃, to give M(III) with 1 × ammonia, at a net charge of +3", "Binding of L, with a charge of 0, to give Sc(III) with 1 × L, at a net charge of +3", "Binding of NH₃, to give Sc(III) with n × ammonia, at a net charge of +3"], "method": {"solvent": "There are two models of the water, both inside a continuum. The fuller one gives each solute 12 explicit outer waters, beyond any that are bound to its centre. The other has no outer waters. The continuum has no hydrogen bonds, and hydrates small or highly charged ions too weakly, so without outer waters a reaction that neutralises charge is often too favourable by many powers of ten.", "structures": "The learned potential OrbMol-v2, with a cheap continuum and corrections from DFT, searched the number of bound waters, the donors, the protons' places, the shape and the conformation. The lowest forms were then relaxed in B3LYP-D4 by PySCF, in C-PCM water with SMD's radii, with def2-SVP on H to F, def2-TZVP on heavier atoms (less the main groups' f functions), and diffuse functions on N, chalcogens and halogens. They were ranked by their free energy in ωB97M-V, the main method, less 8 kJ/mol for each bound water, which is our estimate of its gain from outer waters. The lowest was given outer waters, as were any close second and any likely form with one or two more bound waters, which may last only among outer ones. The lowest of those was then taken, by that method and the potential's vibrations, or by DFT's own where those were in doubt. It's used in every method. The model with no outer waters uses the form from which that cluster was begun, which needn't be its own lowest. Except under its clusters, a species is described below as it is with no outer waters.", "outer_waters": "The learned potential searched about 250 arrangements of the outer waters on that form, and B3LYP-D4 relaxed the whole of the likeliest cluster in which the solute keeps its protons and ligands. Its vibrations are from one-sided differences of DFT's forces, less the potential's estimate of their anharmonic error. A solute X has the chemical potential of X(H₂O)₁₂, less that of (H₂O)₁₂ at a twelfth of the liquid's concentration. One minimum so stands for the liquid's many arrangements. Bound waters may come off as it relaxes, which leaves more than 12 outer ones, and those further ones are subtracted at water's own chemical potential. The solute's conformation isn't searched again among the waters, so it may keep an inner hydrogen bond that they would really open. A free ligand, or an ion with only water's ligands, usually has the mean of two or three independent searches. Any CCSD(T) value with outer waters is ωB97M-V's, plus what CCSD(T) changes in the reaction without them, in which each proton is for this counted as H₃O⁺ less H₂O. There is none if a species has another form among the waters.", "free_energies": "All methods share the terms for nuclear motion: a rigid rotor with B3LYP-D4's unscaled harmonic vibrations, from differences of its forces, with Grimme's free-rotor entropy for modes under about 100 cm⁻¹. Small imaginary wavenumbers, which waters' nearly free turns often give, count as real. The terms include the spin's multiplicity and the symmetry number, which for a complex and its clusters is that of its donors on the nearest ideal polyhedron, halved if it's chiral and its ligand isn't. A linear complex has the whole molecule's, if that is larger. Other forms, conformers and orbital degeneracy aren't counted. Solutes are at 1 mol/L, and water is the pure liquid.", "energies": "Final energies are single points by PySCF, in the def2-TZVPD basis with density fitting, in SMD's continuum of water at 25 °C, with SMD18's radii for Br and I and at least 2 Å for each metal. Elements past Kr have def2's scalar-relativistic core potentials, and there is no other relativity, no spin–orbit coupling and no counterpoise correction. The second continuum is C-PCM, with 1.2 times the van der Waals radii (1.32 Å for H, and at least 2.4 Å for metals) and no surface tensions. The values in a vacuum are on the same structures. There most ions with two or more negative charges don't bind their last electrons, which only the basis holds in. CCSD(T) is a composite estimate of its basis limit in a vacuum, with ωB97M-V's solvation energy added: Hartree–Fock in quadruple zeta, MP2's correlation extrapolated from triple and quadruple zeta (both by PySCF), and Psi4's DLPNO-CCSD(T) less its local MP2 in triple zeta, with its normal cut-offs, but for a tight one on pairs and looser ones on triples. The bases are jun-cc-pV(n+d)Z for H, B to F and Al to Cl, cc-pwCVnZ for the d block, and aug-cc-pwCVnZ less its highest diffuse shell for the heavier p block, with core potentials from Cu on. The d block's outer cores and the heavier p block's d shells are correlated, and other cores are frozen. On 14 small reactions of ours, the local approximation was 0.014 eV (0.6% of their mean size) from canonical CCSD(T) on average, and at most 0.04 eV (3%), and bound every complex a little too weakly.", "water": "With outer waters, a water molecule's chemical potential is the step from (H₂O)₁₂ to (H₂O)₁₃, by the means of about 16 searches of each. Without them, it's that of one molecule in the continuum, at 55.34 mol/L.", "properties": "Charges, spins and Wiberg's bond orders are of ωB97M-V's orbitals in SMD, in intrinsic atomic orbitals that are built on the free atoms' Hartree–Fock orbitals. The frontier levels are that calculation's too, where the lowest empty one is often a diffuse state, and the dipole is about the centre of mass.", "tests": "Of 464 species that were searched again with twice the starts, 13 came out over 14 kJ/mol lower with outer waters, which is 2.5 powers of ten in a constant, and 13 as much higher. The largest fall was 25 kJ/mol. Of 925 searches of outer waters on ions that had several, 1 ended over 25 kJ/mol above their middle one, or the lower of two. Such a stray is left out, but wouldn't be noticed in a complex with a ligand, which nearly always has only one. In 189 reactions with no outer waters, ωB97M-V/def2-QZVPPD was 2.9 kJ/mol from the main method on average (4.2% of their free energies' mean size). In 189 reactions with no outer waters, ωB97M-V by Psi4 was 0.9 kJ/mol from the main method on average (1.3% of their free energies' mean size).", "runs": "The runs below include those on rival forms, whose warnings needn't apply to the forms that are used."}, "results": [{"model": "with 12 outer waters", "equation": "[Sc(H₂O)₇]³⁺ + NH₃ ⇌ [Sc(NH₃)(H₂O)₇]³⁺", "known_error": "Against 553 binding constants that were measured, or follow from measured constants, ωB97M-V's values with 12 outer waters were 2.5 powers of ten off on average (50% of their mean size), with a mean error of +1.8. The other methods' average misses were: PBE0-D3(BJ) 3.3, r²SCAN-D4 2.9, CCSD(T) 2.5 (on 131). Between like-charged cases that differ only in the ion or the ligand, the 2741 changes were off by 67% of their measured mean size, and 92% of the 1754 of a power of ten or more had the right sign. Within one oxidation state, the 2708 changes were off by 67% of their measured mean size, and 92% of the 1736 of a power of ten or more had the right sign. The check of ωB97M-V, whose marks were 2 powers of ten, 50% and 85%, was missed. For the 270 with a ligand that we class, like this one, as binding by one donor, the mean error was +0.3, with a standard deviation of 1.9. For the 7 with this ion, the mean error was +0.7, with a standard deviation of 2.4. For the 23 with this ligand, the mean error was +1.3, with a standard deviation of 1.1. Too few have this case's charges to give an error for those.", "scatter": "Independent searches of one solute's outer waters scatter by about 6 kJ/mol, which here is a standard deviation of about 1.4 in the value.", "log₁₀ K of binding": {"ωB97M-V": 2.2, "PBE0-D3(BJ)": -0.2, "r²SCAN-D4": 1.4, "CCSD(T)": 1.5}, "agreement": "The 4 methods differ in sign, and span 2.4, or 109% of ωB97M-V's value. They share the structures and the model of the water, whose errors aren't in that spread."}, {"model": "with no outer waters", "equation": "[Sc(H₂O)₇]³⁺ + NH₃ ⇌ [Sc(NH₃)(H₂O)₇]³⁺", "known_error": "Against 553 binding constants that were measured, or follow from measured constants, ωB97M-V's values with no outer waters were 9.3 powers of ten off on average (185% of their mean size), with a mean error of +9.3. The other methods' average misses were: PBE0-D3(BJ) 10.0, r²SCAN-D4 10.1, LC-ωPBE-D3(BJ) 10.4, CCSD(T) 9.1 (on 188). Between like-charged cases that differ only in the ion or the ligand, the 2741 changes were off by 121% of their measured mean size, and 93% of the 1754 of a power of ten or more had the right sign. Within one oxidation state, the 2708 changes were off by 120% of their measured mean size, and 93% of the 1736 of a power of ten or more had the right sign. The check of ωB97M-V, whose marks were 2 powers of ten, 50% and 85%, was missed. For the 270 with a ligand that we class, like this one, as binding by one donor, the mean error was +6.9, with a standard deviation of 5.1. For the 7 with this ion, the mean error was +13.3, with a standard deviation of 3.9. For the 23 with this ligand, the mean error was +3.0, with a standard deviation of 1.5. Too few have this case's charges to give an error for those.", "log₁₀ K of binding": {"ωB97M-V": 1.8, "PBE0-D3(BJ)": 1.5, "r²SCAN-D4": 2.2, "LC-ωPBE-D3(BJ)": 1.5, "CCSD(T)": 1.1}, "agreement": "The 5 methods agree in sign, and span 1.1, or 61% of ωB97M-V's value. They share the structures and the model of the water, whose errors aren't in that spread.", "in_another_continuum": {"ωB97M-V in C-PCM": 5.8}}], "free_energy's_parts_kJ_per_mol": {"ωB97M-V energy in a vacuum": -169.2, "ωB97M-V SMD solvation": 108.8, "B3LYP-D4 nuclear motion, with spin and symmetry": 49.8, "total with no outer waters": -10.5, "ωB97M-V change to the model with outer waters": -2.1, "total with 12 outer waters": -12.6}, "species": [{"species": "[Sc(H₂O)₇]³⁺", "spin": "singlet", "coordination_number": 7, "shape": "capped octahedral", "bonds_to_the_centre": [{"donor": "H₂O", "B3LYP-D4_lengths_Å": [2.16, 2.173, 2.178, 2.189, 2.195, 2.199, 2.212], "ωB97M-V_bond_orders": [0.38, 0.36, 0.37, 0.35, 0.35, 0.35, 0.33]}], "ωB97M-V_charges_e": {"Sc": 1.55, "H₂O, on average": 0.21}, "most_positive_proton": {"on": "O", "ωB97M-V_charge_e": 0.447, "B3LYP-D4_bond_length_Å": 0.972}, "ωB97M-V_levels_eV": {"highest filled": -12.753, "lowest empty": 0.235}, "ωB97M-V_dipole_D": 4.63, "ωB97M-V_SMD_solvation_energy_kJ_per_mol": -1905.3, "CCSD_T1_diagnostic": 0.0109, "B3LYP-D4_zero_point_energy_kJ_per_mol": 456.4, "symmetry_number": 3, "searched": {"relaxations by the learned potential": 264, "constitutions ranked by DFT": 11, "forms that DFT began to relax": 6}, "other_forms": [{"form": "[Sc(H₂O)₈]³⁺", "spin": "singlet", "shape": "square antiprismatic", "donors": {"H₂O": 8}, "free_energy_above_it_with_no_outer_waters_kJ_per_mol": {"ωB97M-V": 6.5, "PBE0-D3(BJ)": 12.3, "r²SCAN-D4": 4.6, "LC-ωPBE-D3(BJ)": 13.4}}, {"form": "[Sc(H₂O)₆]³⁺", "spin": "singlet", "shape": "octahedral", "donors": {"H₂O": 6}, "free_energy_above_it_with_no_outer_waters_kJ_per_mol": {"ωB97M-V": -2.6, "PBE0-D3(BJ)": -6.2, "r²SCAN-D4": 3.5, "LC-ωPBE-D3(BJ)": -10.1}}], "forms_compared_with_outer_waters": {"about": "Each is from its own search, and as DFT left it. Their free energies are by ωB97M-V and the learned potential's vibrations, and are unsure by about 10 kJ/mol. ", "forms": [{"form": "[Sc(H₂O)₇]³⁺", "spin": "singlet", "shape": "capped trigonal prismatic", "donors": {"H₂O": 7}, "free_energy_kJ_per_mol": 0}, {"form": "[Sc(H₂O)₈]³⁺", "spin": "singlet", "shape": "square antiprismatic", "donors": {"H₂O": 8}, "free_energy_kJ_per_mol": 9}]}, "its_clusters_with_outer_waters": [{"hydrogen_bonds_given_to_the_outer_waters": 12, "hydrogen_bonds_taken_from_them": 1, "ωB97M-V_charge_on_them_e": 0.93, "B3LYP-D4_bonds_to_the_centre_Å": {"H₂O": [2.141, 2.158, 2.164, 2.188, 2.199, 2.228, 2.256]}, "ωB97M-V_chemical_potential_less_that_with_no_outer_waters_kJ_per_mol": -60.4}, {"hydrogen_bonds_given_to_the_outer_waters": 13, "hydrogen_bonds_taken_from_them": 3, "ωB97M-V_charge_on_them_e": 0.87, "B3LYP-D4_bonds_to_the_centre_Å": {"H₂O": [2.143, 2.181, 2.2, 2.211, 2.22, 2.227, 2.238]}, "ωB97M-V_chemical_potential_less_that_with_no_outer_waters_kJ_per_mol": -45.9}]}, {"species": "NH₃", "spin": "singlet", "most_positive_proton": {"on": "N", "ωB97M-V_charge_e": 0.304, "B3LYP-D4_bond_length_Å": 1.023}, "ωB97M-V_most_negative_donor's_charge_e": -0.91, "ωB97M-V_levels_eV": {"highest filled": -10.225, "lowest empty": 1.528}, "ωB97M-V_dipole_D": 2.06, "ωB97M-V_SMD_solvation_energy_kJ_per_mol": -13.8, "CCSD_T1_diagnostic": 0.0081, "B3LYP-D4_zero_point_energy_kJ_per_mol": 88.7, "symmetry_number": 3, "searched": {"relaxations by the learned potential": 88, "constitutions ranked by DFT": 1, "forms that DFT began to relax": 1}, "its_clusters_with_outer_waters": [{"hydrogen_bonds_given_to_the_outer_waters": 0, "hydrogen_bonds_taken_from_them": 1, "ωB97M-V_charge_on_them_e": -0.11, "ωB97M-V_chemical_potential_less_that_with_no_outer_waters_kJ_per_mol": 13.4}, {"hydrogen_bonds_given_to_the_outer_waters": 0, "hydrogen_bonds_taken_from_them": 1, "ωB97M-V_charge_on_them_e": -0.12, "ωB97M-V_chemical_potential_less_that_with_no_outer_waters_kJ_per_mol": 7.4}, {"hydrogen_bonds_given_to_the_outer_waters": 1, "hydrogen_bonds_taken_from_them": 1, "ωB97M-V_charge_on_them_e": -0.1, "ωB97M-V_chemical_potential_less_that_with_no_outer_waters_kJ_per_mol": 12.0}]}, {"species": "[Sc(NH₃)(H₂O)₇]³⁺", "spin": "singlet", "coordination_number": 8, "shape": "square antiprismatic", "bonds_to_the_centre": [{"donor": "NH₃", "B3LYP-D4_lengths_Å": [2.282], "ωB97M-V_bond_orders": [0.37]}, {"donor": "H₂O", "B3LYP-D4_lengths_Å": [2.218, 2.23, 2.243, 2.265, 2.269, 2.27, 2.28], "ωB97M-V_bond_orders": [0.34, 0.33, 0.32, 0.3, 0.31, 0.3, 0.29]}], "ωB97M-V_charges_e": {"Sc": 1.5, "NH₃": 0.23, "H₂O, on average": 0.18}, "most_positive_proton": {"on": "O", "ωB97M-V_charge_e": 0.439, "B3LYP-D4_bond_length_Å": 0.971}, "ωB97M-V_levels_eV": {"highest filled": -12.069, "lowest empty": 0.253}, "ωB97M-V_dipole_D": 3.25, "ωB97M-V_SMD_solvation_energy_kJ_per_mol": -1810.3, "CCSD_T1_diagnostic": 0.0108, "B3LYP-D4_zero_point_energy_kJ_per_mol": 560.6, "symmetry_number": 1, "searched": {"relaxations by the learned potential": 264, "constitutions ranked by DFT": 11, "forms that DFT began to relax": 6}, "other_forms": [{"form": "[Sc(NH₃)(H₂O)₆]³⁺", "spin": "singlet", "shape": "capped trigonal prismatic", "donors": {"NH₃": 1, "H₂O": 6}, "free_energy_above_it_with_no_outer_waters_kJ_per_mol": {"ωB97M-V": -6.4, "PBE0-D3(BJ)": -12.6, "r²SCAN-D4": -5.8, "LC-ωPBE-D3(BJ)": -13.3}}, {"form": "[Sc(NH₃)(H₂O)₅]³⁺", "spin": "singlet", "shape": "octahedral", "donors": {"NH₃": 1, "H₂O": 5}, "free_energy_above_it_with_no_outer_waters_kJ_per_mol": {"ωB97M-V": -7.4, "PBE0-D3(BJ)": -17.0, "r²SCAN-D4": -0.2, "LC-ωPBE-D3(BJ)": -21.6}}], "B3LYP-D4_harmonic_wavenumbers_cm⁻¹": "36 76 116 135 143 146 162 166 186 192 201 208 213 218 220 221 225 232 236 255 259 273 279 282 291 323 335 343 360 369 378 390 401 428 433 439 554 583 590 595 606 618 626 642 659 1218 1569 1576 1579 1580 1583 1586 1589 1605 1612 3446 3554 3567 3742 3746 3747 3747 3749 3750 3752 3818 3825 3826 3826 3826 3828 3829", "B3LYP-D4_atoms_Å": "Sc 0.000 0.000 0.000; N -0.644 -0.137 -2.185; H 0.117 -0.471 -2.783; H -0.935 0.765 -2.571; H -1.426 -0.784 -2.317; O 0.644 1.404 1.626; O 2.134 -0.602 0.047; O 1.235 1.607 -1.009; O 0.012 -2.199 -0.563; O -2.083 -0.710 0.359; O -1.353 1.810 -0.204; O 0.098 -1.212 1.929; H 0.786 2.345 1.431; H 0.226 1.362 2.501; H 2.375 -1.482 0.379; H 2.784 0.018 0.418; H 0.733 2.340 -1.402; H 1.906 1.355 -1.664; H 0.524 -2.512 -1.326; H 0.269 -2.766 0.183; H -2.232 -1.636 0.610; H -2.687 -0.177 0.900; H -1.480 2.360 0.586; H -2.226 1.740 -0.623; H -0.662 -1.175 2.531; H 0.887 -1.106 2.486", "forms_compared_with_outer_waters": {"about": "Each is from its own search, and as DFT left it. Their free energies are by ωB97M-V and the learned potential's vibrations, and are unsure by about 10 kJ/mol. ", "forms": [{"form": "[Sc(NH₃)(H₂O)₇]³⁺", "spin": "singlet", "shape": "square antiprismatic", "donors": {"NH₃": 1, "H₂O": 7}, "free_energy_kJ_per_mol": 0}, {"form": "[Sc(NH₃)(H₂O)₆]³⁺", "spin": "singlet", "shape": "capped octahedral", "donors": {"NH₃": 1, "H₂O": 6}, "free_energy_kJ_per_mol": 11}]}, "its_clusters_with_outer_waters": [{"hydrogen_bonds_given_to_the_outer_waters": 11, "hydrogen_bonds_taken_from_them": 2, "ωB97M-V_charge_on_them_e": 0.75, "B3LYP-D4_bonds_to_the_centre_Å": {"NH₃": [2.341], "H₂O": [2.189, 2.202, 2.243, 2.254, 2.282, 2.293, 2.323]}, "ωB97M-V_chemical_potential_less_that_with_no_outer_waters_kJ_per_mol": -44.3}], "the_first_cluster's_B3LYP-D4_atoms_Å": "Sc 0.000 0.000 0.000; N -0.814 -0.130 -2.191; H -0.095 -0.565 -2.771; H -1.019 0.777 -2.615; H -1.657 -0.697 -2.295; O 0.904 1.630 1.318; O 2.162 -0.681 0.506; O 1.444 1.073 -1.358; O 0.207 -2.078 -0.656; O -2.128 -0.749 0.407; O -1.314 1.800 -0.255; O -0.092 -0.779 2.058; H 0.985 2.505 0.910; H 0.486 1.778 2.203; H 2.260 -1.614 0.802; H 2.520 -0.128 1.217; H 1.122 1.953 -1.691; H 2.319 1.227 -0.972; H -0.589 -2.605 -0.935; H 0.777 -2.684 -0.123; H -2.127 -1.609 0.900; H -2.682 -0.131 0.949; H -1.557 2.327 0.549; H -2.161 1.686 -0.765; H -0.848 -0.620 2.671; H 0.682 -0.939 2.640; O 1.908 -3.379 0.969; H 1.352 -3.688 1.725; H 2.457 -4.127 0.692; O -2.007 -0.117 3.856; H -2.787 0.161 3.320; H -2.335 -0.691 4.563; O -1.974 -3.582 -1.191; H -2.149 -3.624 -0.226; H -2.651 -2.966 -1.532; O 1.682 -1.592 3.971; H 1.628 -1.138 4.826; H 2.628 -1.748 3.822; O -0.378 2.080 3.689; H 0.030 2.443 4.489; H -0.912 1.299 3.967; O -3.817 -1.271 -1.663; H -4.696 -1.563 -1.376; H -3.300 -1.125 -0.833; O -3.671 0.871 1.961; H -3.328 1.796 1.942; H -4.633 0.923 1.864; O 0.158 3.325 -2.054; H 0.503 4.159 -1.701; H -0.474 2.993 -1.377; O -3.551 1.537 -1.749; H -3.781 0.582 -1.806; H -4.325 1.960 -1.348; O 0.186 -3.776 3.050; H 0.196 -4.567 3.611; H 0.619 -3.066 3.574; O -2.157 3.139 1.934; H -1.517 2.961 2.665; H -2.340 4.090 1.938; O -2.130 -3.218 1.592; H -1.339 -3.416 2.147; H -2.898 -3.470 2.125"}], "run_times": ["a search by a learned potential (OrbMol-v2, with a cheap continuum), with single points by B3LYP-D4 in C-PCM water in PySCF, 3 runs (3 to 28 atoms): 18 to 490 s each on 8 vCPUs (AMD EPYC, Intel Xeon).", "relaxation of the likeliest forms by B3LYP-D4 in C-PCM water, in PySCF, 3 runs (20 to 29 atoms): 114 to 694 s each on 8 vCPUs (AMD EPYC).", "a search by a learned potential (OrbMol-v2, with a cheap continuum), with single points and forces by B3LYP-D4 in C-PCM water in PySCF, 3 runs (26 to 29 atoms): 321 to 407 s each on 8 vCPUs (AMD EPYC).", "relaxation of the likeliest forms by B3LYP-D4 in C-PCM water, in PySCF, 2 runs (3 to 4 atoms): 17 to 23 s each on 4 vCPUs (AMD EPYC).", "vibrations by B3LYP-D4 in C-PCM water, in PySCF, 2 runs (3 to 4 atoms): 5 to 7 s each on 4 vCPUs (AMD EPYC).", "def2-TZVPD single points in PySCF, in four functionals in SMD water, and in ωB97M-V also in C-PCM and a vacuum, 10 runs (3 to 26 atoms): 11 to 797 s each on 4 vCPUs (AMD EPYC, Intel Xeon).", "vibrations by B3LYP-D4 in C-PCM water, in PySCF, 6 runs (19 to 26 atoms): 213 to 679 s each on 16 vCPUs (AMD EPYC, Intel Xeon).", "a search of outer waters by a learned potential (OrbMol-v2, with a cheap continuum), 9 runs (40 to 62 atoms): 514 to 1,242 s each on 32 vCPUs (AMD EPYC, Intel Xeon).", "relaxation with outer waters by B3LYP-D4 in C-PCM water, in PySCF, 9 runs (40 to 62 atoms): 252 to 1,206 s each on 16 vCPUs (AMD EPYC, Intel Xeon).", "def2-TZVPD single points in PySCF, in three functionals in SMD water, 6 runs (58 to 62 atoms): 650 to 1,239 s each on 32 vCPUs (AMD EPYC, Intel Xeon).", "vibrations with outer waters by B3LYP-D4 in C-PCM water, in PySCF, 10 runs (40 to 62 atoms): 763 to 2,976 s each on 32 vCPUs (AMD EPYC, Intel Xeon).", "def2-TZVPD single points in PySCF, in three functionals in SMD water, 3 runs (40 atoms): 663 to 699 s each on 8 vCPUs (AMD EPYC)."]}